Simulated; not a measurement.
{"formula": "Ti9Se2", "space_group": "Pbam", "property": "relaxed structure and formation energy", "method": {"name": "r²SCAN", "program": "dft", "known_error": "On alloys and other crystals with few anions or none in our tests, it missed measured formation enthalpies by 0.05 eV per atom and volumes by 1.5% on average."}, "notes": ["A learned potential took the relaxation's first steps, and DFT finished it. No distortion of lower symmetry was looked for, except any that an order of spins or orbitals brings, so the crystal may be unstable against one.", "The hull is built from a list of measured and predicted phases of these elements, in the same method. Most of those were relaxed by a learned potential and then loosely by DFT, which in a few left the potential's cell as it was.", "In our tests the cohesive energies of 22 transition metals missed by 0.4 eV per atom on average, and a compound carries its elements' errors in proportion.", "The states at the Fermi level are averaged over about 0.1 eV.", "A label such as Ti1 counts that element's sites, in the structure's order.", "The formation energy is relative to ω-Ti (lower in r²SCAN than its usual form) and trigonal Se.", "Our list of phases has no other structure of this formula, so none was compared.", "r²SCAN can give a metal moments that are too large, or that the real one lacks, and can choose the wrong order."], "caution": "Some of these results are doubtful; see the notes after them.", "values": {"formation_energy_eV_per_atom": -0.505, "energy_above_hull_meV_per_atom": 8, "cohesive_energy_eV_per_atom": 4.8, "band_gap_eV": 0.0, "states_at_fermi_level_per_eV_per_atom": 0.79, "unenhanced_sommerfeld_coefficient_mJ_per_K2_per_mol_of_atoms": 1.87, "density_g_per_cm3": 5.33, "volume_Å3_per_atom": 16.66, "magnetic_order": "antiferromagnetic", "kind_of_order_is_decided_in_this_method": true, "net_moment_μB_per_formula_unit": 0.0, "dimensions_of_bonding": 3, "is_polar": false, "nearest_neighbours_Å": {"Ti–Se": 2.6, "Ti–Ti": 2.74}, "neighbours": {"Ti1": "12 Ti (10 at 2.74 to 2.95 and 2 at 3.44 Å)", "Ti2": "2 Se at 2.60 Å and 12 Ti (8 at 2.80 to 2.95 and 4 at 3.35 to 3.44 Å)", "Ti3": "4 Se (2 at 2.64 and 2 at 2.67 Å) and 10 Ti at 2.98 to 3.44 Å", "Ti4": "2 Se at 2.64 and 2.79 Å and 12 Ti at 2.80 to 3.44 Å", "Ti5": "1 Se at 2.73 Å and 13 Ti at 2.74 to 3.44 Å", "Se": "9 Ti at 2.60 to 2.79 Å"}, "lowest_mixture_of_other_formulas": [{"formula": "Ti45Se16", "space_group": "C2/m", "share_of_atoms": 0.693, "formation_energy_eV_per_atom": -0.739, "structure_is_from": "the Materials Project"}, {"formula": "Ti", "share_of_atoms": 0.307}], "energy_above_that_mixture_meV_per_atom": 8}, "structure": {"cell": {"a": 6.857, "b": 15.548, "c": 3.439}, "sites": [["Ti", "2a", 0, 0, 0], ["Ti", "4g", 0.1092, 0.4203, 0], ["Ti", "4g", 0.2194, 0.2095, 0], ["Ti", "4h", 0.0992, 0.8598, 0.5], ["Ti", "4h", 0.2165, 0.5555, 0.5], ["Se", "4h", 0.0158, 0.302, 0.5]], "relaxed_in": "r²SCAN", "before_relaxation": {"source": "a calculated one from the Materials Project", "space_group": "Pbam", "cell": {"a": 6.801, "b": 15.405, "c": 3.48}, "sites": [["Ti", "2a", 0, 0, 0], ["Ti", "4g", 0.1096, 0.4233, 0], ["Ti", "4g", 0.2195, 0.2091, 0], ["Ti", "4h", 0.0964, 0.8606, 0.5], ["Ti", "4h", 0.2225, 0.5561, 0.5], ["Se", "4h", 0.0181, 0.3032, 0.5]]}}, "notes_on_the_results": {"notes": ["The relaxed crystal is itself among the listed phases, one from the Materials Project, and the Materials Project or the COD lists a sample in its space group.", "Against the structure on which the magnetic orders were first compared, the lowest one's relaxation strains the crystal by up to 1.1% and shifts atoms by up to 0.05 Å."]}, "run_times": {"relaxation_and_ground_state": ["r²SCAN single point, 4 runs (22 atoms): from 27 s (100 k-points, light settings) to 2.3 min (30 k-points, spin-polarised) on 4 vCPUs (AMD EPYC), summing to 3.8 min.", "r²SCAN single point, 19 runs: from 20 s (22 atoms, 288 k-points) to 6.6 min (44 atoms, 48 k-points, spin-polarised, light settings) on 16 vCPUs, summing to 38 min.", "r²SCAN relaxation, 5 runs (spin-polarised): from 5.0 min (22 atoms, 108 k-points, 4 steps) to 1.9 h (44 atoms, 81 k-points, 9 steps) on 16 vCPUs (AMD EPYC), summing to 2.8 h.", "r²SCAN relaxation (44 atoms, 75 k-points, spin-polarised, 16 steps): 4.0 h on 32 vCPUs (AMD EPYC).", "r²SCAN relaxation, with its SCF unconverged (44 atoms, 75 k-points, spin-polarised, 7 steps): 1.9 h on 16 vCPUs (AMD EPYC).", "r²SCAN single point with band energies (44 atoms, 144 k-points, bands at 110 k-points, spin-polarised): 19 min on 16 vCPUs (AMD EPYC).", "Together these used 219 vCPU-hours."]}}